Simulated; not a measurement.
{"formula": "Na2AgAcCl6", "space_group": "R3", "property": "Bader charges", "method": {"name": "r²SCAN+rVV10, with Bader's analysis of the density", "program": "our DFT code", "known_error": "In our tests on over 100 crystals, our DFT code's and VASP's mean charges of an element differed by 0.01 e in the median, and by about 0.3 e at most, in perchlorates, where our DFT code's match a calculation with all the electrons."}, "notes": ["A Bader charge is not an oxidation state: in a salt it's usually smaller, and in an alloy it also counts how the atoms share the space.", "Our own script averages the atoms' charges, and gives any maximum of the density on a bond between two like atoms of a non-metal or metalloid to those atoms.", "The values leave out spin–orbit coupling.", "The remaining notes are on the crystal's structure and ground state.", "r²SCAN+rVV10 puts Cu's and Ag's filled d levels too high, so such a compound's gap is typically 1 to 2 eV too narrow, and can close."], "structure": {"cell": {"a": 7.05, "c": 18.698}, "sites": [["Na", "3a", 0, 0, 0], ["Na", "3a", 0, 0, 0.5007], ["Ag", "3a", 0, 0, 0.2078], ["Ac", "3a", 0, 0, 0.704], ["Cl", "9b", 0.0203, 0.7147, 0.1009], ["Cl", "9b", 0.0243, 0.3611, 0.2655]], "relaxed_in": "r²SCAN+rVV10", "starting_structure": "a calculated one from the Alexandria database"}, "values": {"mean_charges_e": {"Na": 0.88, "Ag": 0.65, "Ac": 2.26, "Cl": -0.78}, "mean_basin_volumes_Å3": {"Na": 9.0, "Ag": 20.8, "Ac": 25.1, "Cl": 33.6}}, "ground_state": {"method": "r²SCAN+rVV10", "program": "our DFT code", "energy_above_hull_meV_per_atom": 94, "magnetic_order": "none"}, "run_times": {"this_property": ["Our DFT code, r²SCAN+rVV10 single point with Bader charges (10 atoms, 162 k-points): 94 s on 4 vCPUs (Intel Xeon)."]}}